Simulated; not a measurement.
{"material": "amorphous Sc₂O₃", "defect": "interstitial Ag", "method": "These results are calculated by density functional theory, in the hybrid HSE06 unless a key names another functional. The film is modelled by 6 periodic cells, with no surface, which were chosen from 11 for a low energy and a wide gap. First the learned potential PET-MAD-S 1.6 quenched them from the melt at about 300 K/ps, with springs to keep hot anions from pairing. r²SCAN then aged each by keeping whichever of over 100 local disturbances lowered it, and r²SCAN+rVV10 relaxed it to zero stress. Plain r²SCAN then relaxed its atoms once more. Each site is a random hollow of a cell. The film only relaxes about the defect, and isn't melted or annealed with it, so an impurity that was there during growth may be bonded otherwise. The search can move the defect by a bond or more, and to another place at each charge. Our plane-wave PAW DFT code relaxed each charge at fixed volume and spin, first in r²SCAN (500 eV) from distorted starts and from the neighbouring charges' structures, and then in HSE06 (450 eV) from the best of those, at Γ. Spin–orbit coupling and zero-point motion are left out. Charged cells have Kumagai and Oba's correction, and vertical levels that of Gake et al., both in our own code, with the film's dielectric constants from perturbation theory in r²SCAN, at Γ in one to three of its cells.", "known_error": "In our tests, mostly on vacancies, H and main-group guests in oxides and nitrides, a site's thermodynamic level in HSE06 moved by 0.05 eV in VASP at the same structures (root mean square), by 0.2 in a cell four times as large, and by 0.2 with 60% more starts, which moved a mean of six sites by 0.1. Most hardly moved, and a few by 1 eV or more. Those starts moved HSE06's vertical levels by 0.4 eV, and formation energies in both HSE06 and r²SCAN by 0.2, apart from two sites in Si₃N₄. Where we compared them, HSE06's gaps of such cells lay from about 1.5 eV under measured ones (SiO₂ and AlN) to about 1 over (Nb₂O₅), so whether a level near an edge is in a real film's gap isn't settled.", "check_against_measurements": "In HSE06, eleven vertical levels in amorphous oxides were 0.9 eV from measured absorption, photoemission and detrapping energies (root mean square), which misses our bar of 0.6, though an absorption also has the attraction that these leave out. The error in a change was 1.2 eV, against 2.1 for predicting none. HSE06's thermodynamic levels in two silicate glasses failed against redox potentials in melts: under 80% of pairs were in order, and changes were worse than predicting none. A melt compensates each charge and these cells don't, and the errors follow the defect's charge, by about 1 eV for each unit.", "definitions": "A level is the Fermi level at which two relaxed charges are equal in energy, whatever barrier lies between them. A vertical level keeps the atoms of its first charge, and has no attraction between electron and hole. Each method's edges are its own highest filled and lowest empty levels of the same cell with nothing added. They can be tail states, and they and the film's own traps can lie on the miscoordinated atoms that a fast quench leaves. U is the level at which a charge gains an electron less that at which it loses one. It is given only at sites where every carrier is on or beside the defect, and the spin on the Ag changes in both steps with no bond between anions made or broken, so its mean needn't be the difference of the mean levels. A carrier counts as spread if under about half of it lies in a sphere of 15 atoms' volume. So small a cell can't hold a shallow, hydrogen-like state. A state with no unpaired electron is spin-restricted. Each method has its own state of each charge, which is the lowest that it found, except that one with a spread carrier has to be 0.7 eV lower to count, and one with a carrier trapped elsewhere 0.5 eV. Charges that weren't tried can be lower, as the film itself can trap further carriers. A bond is any contact within 0.45 Å of the covalent radii's sum that no third atom bridges at over 80°. Formation energies have the Fermi level at the method's own valence edge, and exchange atoms with fcc Ag. They leave out what the glass itself gained, where undoing the defect shows a gain. If the Ag held all the change, its formal valence would be the charge. An atom's spin or share is that in its Voronoi cell.", "charges_tried": ["+3", "+2", "+1", "0", "−1"], "site": "1 of 6", "place_angstrom": [0.42, 6.34, 2.39], "the_host_cells_atoms_by_number_of_bonds_in_r2scan": {"O": {"3": 4, "4": 51, "5": 8}, "Sc": {"5": 5, "6": 28, "7": 9}}, "structure_before_relaxing_made_from_the_r2scan_host": {"lattice_angstrom": [[10.587, -0.174, -0.213], [-0.176, 10.63, -0.289], [-0.214, -0.291, 10.99]], "positions_angstrom": {"O1": [7.48, 3.01, 3.2], "O2": [3.32, 0.96, 7.5], "O3": [-0.55, 3.0, 2.89], "O4": [5.88, 6.0, 7.72], "O5": [9.11, 4.94, 4.16], "O6": [10.63, 7.21, -0.68], "O7": [1.96, 3.74, 3.18], "O8": [6.01, 0.62, 4.4], "O9": [0.87, 6.06, 4.44], "O10": [5.99, 0.37, 7.21], "O11": [0.23, 1.88, 7.98], "O12": [7.01, 1.21, 1.12], "O13": [8.42, 7.66, 8.18], "O14": [2.43, 4.16, 0.59], "O15": [3.97, 6.04, 3.98], "O16": [9.09, 2.67, 5.72], "O17": [1.48, 0.94, 2.59], "O18": [4.4, 0.67, 1.98], "O19": [3.49, 9.2, 10.51], "O20": [4.55, 3.31, 3.71], "O21": [0.5, -0.66, 5.64], "O22": [2.6, 6.56, 9.96], "O23": [5.33, 4.01, 9.64], "O24": [2.89, 8.97, 2.22], "O25": [9.31, 7.38, 5.75], "O26": [5.19, 6.77, 10.14], "O27": [-0.22, 4.79, 1.1], "O28": [3.44, 3.02, 5.84], "O29": [7.9, 5.2, 9.62], "O30": [2.44, 8.06, 5.37], "O31": [6.29, 8.31, 6.71], "O32": [7.9, 6.44, 2.11], "O33": [9.21, 9.9, 1.28], "O34": [9.3, -0.58, 9.27], "O35": [10.46, 4.31, 9.16], "O36": [2.51, 6.45, 1.64], "O37": [7.63, 8.29, 3.86], "O38": [5.74, 8.94, 1.67], "O39": [5.2, 6.13, 1.6], "O40": [1.0, 9.9, 7.99], "O41": [2.87, 3.74, 8.76], "O42": [10.04, 1.95, 0.08], "O43": [3.47, 8.77, 7.67], "O44": [2.17, 1.66, -0.06], "O45": [3.41, 0.31, 4.92], "O46": [8.41, 10.31, 6.4], "O47": [7.67, 4.02, 0.64], "O48": [0.85, 4.42, 6.59], "O49": [7.68, 2.36, 9.05], "O50": [4.76, 1.13, 10.14], "O51": [6.19, 9.74, 9.3], "O52": [3.43, 5.86, 6.79], "O53": [4.94, 3.3, 1.1], "O54": [5.1, 8.5, 4.46], "O55": [0.17, 8.19, 3.0], "O56": [0.59, 7.31, 7.88], "O57": [0.76, 9.56, 10.6], "O58": [7.57, 7.7, 10.86], "O59": [9.23, 0.4, 3.84], "O60": [1.06, 2.11, 5.28], "O61": [6.05, 3.31, 6.33], "O62": [6.46, 5.66, 4.92], "O63": [8.41, 4.9, 7.05], "Sc64": [0.43, 0.69, 9.72], "Sc65": [6.79, 9.69, 5.19], "Sc66": [2.12, 2.69, 7.25], "Sc67": [1.84, 8.38, 9.21], "Sc68": [9.62, 8.96, -0.51], "Sc69": [0.35, 4.0, 4.53], "Sc70": [4.34, 7.64, 6.19], "Sc71": [6.87, 6.0, 0.25], "Sc72": [2.42, 10.6, 0.84], "Sc73": [9.07, 3.46, 10.37], "Sc74": [7.63, 3.8, 5.05], "Sc75": [2.07, 7.37, 3.38], "Sc76": [7.68, 0.33, 8.44], "Sc77": [1.48, 6.38, 6.34], "Sc78": [4.59, -0.18, 8.61], "Sc79": [3.7, 4.7, 2.22], "Sc80": [9.48, 6.92, 3.88], "Sc81": [7.75, 8.57, 1.82], "Sc82": [3.38, 2.72, 10.42], "Sc83": [9.91, 3.48, 7.35], "Sc84": [4.92, 1.54, 5.99], "Sc85": [3.99, 7.6, 0.64], "Sc86": [2.63, 2.05, 4.07], "Sc87": [4.37, 9.93, 3.23], "Sc88": [5.88, 6.88, 3.39], "Sc89": [9.96, 0.89, 5.66], "Sc90": [6.76, 4.19, 8.17], "Sc91": [5.75, 2.14, 2.66], "Sc92": [8.86, 1.32, 2.06], "Sc93": [9.84, 8.84, 7.05], "Sc94": [1.0, 2.92, 1.47], "Sc95": [9.56, 6.1, 8.72], "Sc96": [1.3, 5.83, 0.1], "Sc97": [4.56, 4.62, 5.35], "Sc98": [8.75, 4.43, 2.25], "Sc99": [5.46, 10.43, 0.2], "Sc100": [2.15, 9.95, 6.21], "Sc101": [6.19, 2.47, 10.73], "Sc102": [4.03, 5.48, 8.83], "Sc103": [7.51, 6.69, 6.39], "Sc104": [6.52, 7.75, 8.96], "Sc105": [0.09, 10.14, 3.21], "Ag106": [0.42, 6.34, 2.39]}}, "gap_in_hse06_ev": 5.59, "gap_in_r2scan_ev": 4.3, "levels": [{"charges": "+3/+2", "above_valence_edge_in_hse06_ev": 1.18, "below_conduction_edge_in_hse06_ev": 4.41, "above_valence_edge_in_r2scan_ev": 0.49}, {"charges": "+2/+1", "above_valence_edge_in_hse06_ev": 1.09, "below_conduction_edge_in_hse06_ev": 4.5, "above_valence_edge_in_r2scan_ev": 0.55}, {"charges": "+1/0", "above_valence_edge_in_hse06_ev": 4.57, "below_conduction_edge_in_hse06_ev": 1.02, "above_valence_edge_in_r2scan_ev": 3.79}, {"charges": "0/−1", "above_valence_edge_in_hse06_ev": 4.22, "below_conduction_edge_in_hse06_ev": 1.37, "above_valence_edge_in_r2scan_ev": 3.42}, {"charges": "+3/+1", "above_valence_edge_in_hse06_ev": 1.14, "below_conduction_edge_in_hse06_ev": 4.45, "above_valence_edge_in_r2scan_ev": 0.52}, {"charges": "+1/−1", "above_valence_edge_in_hse06_ev": 4.39, "below_conduction_edge_in_hse06_ev": 1.2, "above_valence_edge_in_r2scan_ev": 3.6}], "vertical_levels": [{"from_charge": "+3", "to_charge": "+2", "above_valence_edge_in_hse06_ev": 2.69, "below_conduction_edge_in_hse06_ev": 2.9}, {"from_charge": "+2", "to_charge": "+3", "above_valence_edge_in_hse06_ev": -0.5, "below_conduction_edge_in_hse06_ev": 6.09, "notes_on_hse06": ["Here it lies within the valence band."]}, {"from_charge": "+2", "to_charge": "+1", "above_valence_edge_in_hse06_ev": 2.17, "below_conduction_edge_in_hse06_ev": 3.41}, {"from_charge": "+1", "to_charge": "+2", "above_valence_edge_in_hse06_ev": 0.06, "below_conduction_edge_in_hse06_ev": 5.53}, {"from_charge": "0", "to_charge": "+1", "above_valence_edge_in_hse06_ev": 3.19, "below_conduction_edge_in_hse06_ev": 2.4}, {"from_charge": "0", "to_charge": "−1", "above_valence_edge_in_hse06_ev": 5.24, "below_conduction_edge_in_hse06_ev": 0.35}, {"from_charge": "−1", "to_charge": "0", "above_valence_edge_in_hse06_ev": 3.2, "below_conduction_edge_in_hse06_ev": 2.39}], "u_by_charge_in_hse06_ev": {"+2": -0.08, "+1": 3.47, "0": -0.35}, "gained_by_the_glass_itself_in_hse06_ev": 0.02, "states_in_hse06": [{"charge": "+3", "unpaired_electrons": 0, "carriers": "on or beside the defect", "lowest_of_the_charges_tried_at_fermi_levels": "below 1.14 eV", "formation_energy_in_r2scan_ev": -1.51, "correction_included_in_hse06_ev": 1.63, "bonds_of_the_added_Ag": "O at 1.94, O at 1.98, O at 1.99, O at 1.99, O at 2.54 Å", "other_minima": [{"uncorrected_energy_over_this_in_hse06_ev": 0.9, "unpaired_electrons": 2}], "unpaired_electrons_tried_in_either_method": [0, 2], "starts": {"HSE06": 2, "r²SCAN": 24}, "largest_force_ev_per_angstrom": 0.014, "relaxed_positions_of_atoms_that_moved_over_0.15_angstrom": {"O3": [-0.59, 2.95, 2.74], "O16": [8.93, 2.57, 5.89], "O25": [9.42, 7.27, 5.8], "O27": [-0.36, 5.12, 1.15], "O29": [7.79, 5.31, 9.63], "O33": [9.2, 10.07, 1.38], "O37": [7.62, 8.17, 3.96], "O42": [10.3, 2.13, -0.2], "O58": [7.79, 7.8, 11.03], "O59": [9.12, 0.28, 4.03], "Sc64": [0.55, 0.76, 9.64], "Sc68": [9.69, 9.26, -0.44], "Sc71": [6.42, 5.58, 0.15], "Sc81": [7.75, 8.71, 2.01], "Sc92": [8.65, 1.32, 2.43], "Sc94": [1.08, 2.67, 1.45], "Sc96": [1.41, 5.73, -0.03], "Sc98": [8.65, 4.31, 2.31], "Sc101": [6.27, 2.32, 10.7], "Ag106": [-1.36, 6.81, 0.83]}}, {"charge": "+2", "unpaired_electrons": 1, "carriers": "on or beside the defect", "formation_energy_in_r2scan_ev": -1.02, "correction_included_in_hse06_ev": 0.88, "bonds_of_the_added_Ag": "O at 2.04, O at 2.09, O at 2.13 Å", "atoms_with_most_spin": [{"atom": "Ag106", "spin": 0.4}, {"atom": "O6", "spin": 0.28, "from_the_added_atom_angstrom": 2.1, "bonds": "Sc at 2.07, Ag at 2.13, Sc at 2.19, Sc at 2.33, Sc at 2.77 Å"}, {"atom": "O27", "spin": 0.16, "from_the_added_atom_angstrom": 2.0, "bonds": "Ag at 2.04, Sc at 2.05, Sc at 2.21, Sc at 2.21, Sc at 2.75 Å"}], "other_minima": [{"uncorrected_energy_over_this_in_hse06_ev": 0.11, "unpaired_electrons": 1}], "unpaired_electrons_tried_in_either_method": [1], "starts": {"HSE06": 2, "r²SCAN": 14}, "largest_force_ev_per_angstrom": 0.016, "relaxed_positions_of_atoms_that_moved_over_0.15_angstrom": {"O1": [7.27, 3.17, 3.33], "O3": [-0.61, 3.1, 2.78], "O6": [10.71, 7.06, -0.75], "O9": [0.82, 6.27, 4.3], "O16": [8.78, 2.45, 5.87], "O17": [1.48, 1.09, 2.53], "O19": [3.48, 9.11, 10.66], "O22": [2.72, 6.55, 9.83], "O23": [5.24, 3.82, 9.51], "O24": [2.39, 9.21, 2.62], "O27": [0.02, 4.81, 0.84], "O33": [9.04, 9.98, 0.86], "O34": [9.34, -0.53, 9.12], "O35": [10.4, 4.25, 8.98], "O36": [2.66, 6.56, 1.62], "O41": [2.62, 3.92, 8.93], "O55": [-0.5, 8.34, 2.74], "O59": [9.43, 0.29, 3.57], "O60": [0.93, 2.22, 5.22], "Sc68": [9.57, 8.94, -0.72], "Sc69": [0.38, 4.11, 4.4], "Sc75": [2.39, 7.28, 3.49], "Sc80": [9.34, 6.92, 3.97], "Sc81": [7.97, 8.6, 1.87], "Sc83": [9.88, 3.38, 7.21], "Sc85": [4.11, 7.5, 0.54], "Sc87": [4.25, 9.98, 3.31], "Sc89": [9.87, 0.85, 5.41], "Sc92": [9.02, 1.22, 1.79], "Sc95": [9.49, 6.04, 8.58], "Sc96": [1.58, 5.42, -0.61], "Sc98": [8.53, 4.33, 2.4], "Sc105": [0.44, 10.06, 3.24], "Ag106": [0.06, 6.73, 1.53]}}, {"charge": "+1", "unpaired_electrons": 0, "carriers": "on or beside the defect", "lowest_of_the_charges_tried_at_fermi_levels": "above 1.14 eV and below 4.39 eV", "formation_energy_in_r2scan_ev": -0.47, "correction_included_in_hse06_ev": 0.36, "bonds_of_the_added_Ag": "O at 2.13, O at 2.22, O at 2.28 Å", "unpaired_electrons_tried_in_either_method": [0, 2], "starts": {"HSE06": 1, "r²SCAN": 15}, "largest_force_ev_per_angstrom": 0.045, "relaxed_positions_of_atoms_that_moved_over_0.15_angstrom": {"O1": [7.32, 3.17, 3.27], "O6": [10.83, 7.19, -0.94], "O9": [0.84, 6.25, 4.35], "O16": [8.81, 2.48, 5.86], "O17": [1.5, 1.1, 2.55], "O19": [3.46, 9.11, 10.66], "O22": [2.72, 6.53, 9.81], "O23": [5.26, 3.83, 9.51], "O24": [2.38, 9.2, 2.63], "O26": [5.27, 6.64, 10.12], "O27": [-0.04, 4.79, 0.88], "O33": [9.0, 9.99, 0.86], "O34": [9.32, -0.53, 9.12], "O35": [10.44, 4.28, 9.0], "O36": [2.64, 6.56, 1.57], "O41": [2.66, 3.88, 8.9], "O55": [-0.55, 8.43, 2.86], "O59": [9.45, 0.31, 3.59], "O60": [0.95, 2.21, 5.22], "Sc68": [9.55, 8.94, -0.73], "Sc69": [0.39, 4.1, 4.42], "Sc75": [2.36, 7.26, 3.46], "Sc80": [9.34, 6.92, 3.95], "Sc81": [7.99, 8.59, 1.87], "Sc85": [4.12, 7.5, 0.51], "Sc87": [4.22, 9.98, 3.32], "Sc89": [9.87, 0.87, 5.43], "Sc92": [9.01, 1.21, 1.81], "Sc95": [9.55, 6.07, 8.56], "Sc96": [1.54, 5.49, -0.49], "Sc98": [8.63, 4.35, 2.33], "Sc105": [0.45, 10.08, 3.3], "Ag106": [0.09, 6.92, 1.5]}}, {"charge": "0", "unpaired_electrons": 1, "carriers": "on or beside the defect", "formation_energy_in_r2scan_ev": 3.31, "bonds_of_the_added_Ag": "O at 2.23, O at 2.33, O at 2.37, Sc at 2.76, Sc at 2.89 Å", "atoms_with_most_spin": [{"atom": "Ag106", "spin": 0.3}, {"atom": "Sc80", "spin": 0.13, "from_the_added_atom_angstrom": 2.8, "bonds": "O at 1.90, O at 2.04, O at 2.05, O at 2.12, O at 2.35, Ag at 2.76 Å"}, {"atom": "Sc81", "spin": 0.11, "from_the_added_atom_angstrom": 2.9, "bonds": "O at 2.01, O at 2.04, O at 2.07, O at 2.12, O at 2.21, Ag at 2.89 Å"}], "unpaired_electrons_tried_in_either_method": [1], "starts": {"HSE06": 1, "r²SCAN": 15}, "largest_force_ev_per_angstrom": 0.014, "relaxed_positions_of_atoms_that_moved_over_0.15_angstrom": {"O6": [10.75, 7.33, -0.79], "O32": [7.44, 6.26, 2.0], "O33": [9.16, 9.98, 1.43], "O36": [2.34, 6.44, 1.58], "O39": [4.96, 6.11, 1.56], "O42": [10.2, 2.04, -0.17], "O55": [0.39, 8.37, 3.26], "O58": [7.63, 7.83, 10.79], "O59": [9.1, 0.37, 4.08], "Sc65": [6.91, 9.65, 5.09], "Sc68": [9.6, 9.16, -0.43], "Sc71": [6.58, 5.74, 0.22], "Sc80": [9.66, 6.97, 4.01], "Sc89": [9.98, 0.95, 5.82], "Sc92": [8.59, 1.35, 2.45], "Sc96": [1.42, 5.68, -0.11], "Sc105": [0.02, 10.27, 3.31], "Ag106": [-0.48, 7.03, 1.5]}}, {"charge": "−1", "unpaired_electrons": 0, "carriers": "on or beside the defect", "lowest_of_the_charges_tried_at_fermi_levels": "above 4.39 eV", "formation_energy_in_r2scan_ev": 6.73, "correction_included_in_hse06_ev": -0.22, "bonds_of_the_added_Ag": "O at 2.27, O at 2.43, Sc at 2.73, Sc at 2.78, Sc at 2.79, Sc at 2.89 Å", "unpaired_electrons_tried_in_either_method": [0], "starts": {"HSE06": 1, "r²SCAN": 16}, "largest_force_ev_per_angstrom": 0.016, "relaxed_positions_of_atoms_that_moved_over_0.15_angstrom": {"O6": [10.8, 7.37, -0.83], "O10": [5.92, 0.45, 7.34], "O16": [9.17, 2.81, 5.66], "O20": [4.4, 3.33, 3.61], "O21": [0.47, -0.53, 5.85], "O25": [9.19, 7.56, 5.73], "O27": [-0.15, 4.68, 0.99], "O31": [6.31, 8.37, 6.56], "O32": [7.27, 6.16, 1.96], "O33": [9.17, 10.02, 1.5], "O36": [2.27, 6.47, 1.59], "O37": [7.61, 8.16, 3.75], "O39": [4.82, 6.12, 1.61], "O42": [10.21, 1.99, -0.19], "O47": [7.74, 3.82, 0.6], "O53": [5.1, 3.48, 0.99], "O55": [0.48, 8.49, 3.43], "O58": [7.65, 7.98, 10.74], "O59": [9.04, 0.36, 4.15], "Sc65": [6.98, 9.64, 5.02], "Sc67": [1.66, 8.32, 9.3], "Sc68": [9.64, 9.22, -0.34], "Sc71": [6.3, 5.45, 0.33], "Sc79": [3.46, 4.75, 2.28], "Sc80": [9.73, 6.99, 3.96], "Sc81": [7.77, 8.28, 1.74], "Sc83": [9.97, 3.62, 7.31], "Sc89": [9.96, 0.97, 5.86], "Sc91": [5.64, 2.27, 2.54], "Sc92": [8.55, 1.36, 2.5], "Sc95": [9.42, 6.17, 8.81], "Sc96": [1.41, 5.67, -0.11], "Sc98": [8.74, 4.61, 2.14], "Sc101": [6.31, 2.28, 10.63], "Sc104": [6.56, 7.67, 9.11], "Sc105": [0.01, 10.33, 3.33], "Ag106": [-0.47, 7.04, 1.48]}}]}